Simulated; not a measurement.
{"formula": "BaPd2P4", "space_group": "I4/mmm", "property": "Seebeck coefficient against doping and temperature", "of": {"carriers": "electrons"}, "method": {"name": "Boltzmann equation at a constant relaxation time, on r²SCAN's bands with spin–orbit coupling", "program": "The DFT code and BoltzTraP2 26.3.1", "known_error": "In our tests on six undoped semimetals at 300 K, it had the wrong sign in four, and missed the measured coefficients by 9 to 177 μV/K. In later tests with the DFT code on ScAs and WSi₂, whose bands overlap by over 1 eV, it had the right signs, and missed their small coefficients by up to 7 μV/K. Our only test on a doped crystal whose bands overlap by over 0.1 eV in r²SCAN was Cu₃SbSe₄, which is really a semiconductor, and there it missed measured coefficients by up to 340 μV/K."}, "notes": ["Each mass is that of one parabolic band with as many electrons and the same conductivity or Seebeck coefficient. Those are of the electrons alone, and count the undoped crystal's own among them.", "The values without an axis are for grains of all orientations side by side.", "While one sign of carrier conducts, the coefficient depends on how the relaxation time changes with energy, and not on its length. The second set of values has scattering in proportion to the density of states, which in doped crystals missed measurements by more, nearly always falling short, and sometimes had the wrong sign. Among undoped semimetals it had the measured sign in CoSi, NbP, NbAs, TaAs and ScAs, but on r²SCAN's bands not in Fe₂VAl.", "Doping only moves the Fermi level in the static crystal's bands, which is crude at 10²¹ per cm³. Phonon drag and polarons are left out, and whether the crystal can be so doped or so heated isn't calculated."], "caution": "Some of these results are doubtful; see the notes after them.", "structure": {"cell": {"a": 6.845, "c": 5.962}, "sites": [["Ba", "2a", 0, 0, 0], ["Pd", "4d", 0, 0.5, 0.25], ["P", "8j", 0.2732, 0.5, 0]], "relaxed_in": "r²SCAN", "starting_structure": "a calculated one from the Materials Project"}, "values": {"net_doping_per_cm3": [1e+18, 1e+19, 1e+20, 1e+21], "seebeck_coefficient_microvolt_per_K": {"300 K": [23, 23, 23, 13], "600 K": [32, 32, 32, 10], "900 K": [30, 30, 29, 8]}, "seebeck_coefficient_with_scattering_by_density_of_states_microvolt_per_K": {"300 K": [4, 4, 4, -12], "600 K": [-3, -3, -3, -11], "900 K": [-7, -7, -7, -11]}, "seebeck_coefficient_by_axis_microvolt_per_K": {"a": {"300 K": [25, 25, 26, 14], "600 K": [36, 35, 35, 11], "900 K": [33, 33, 31, 8]}, "c": {"300 K": [15, 16, 16, 10], "600 K": [23, 23, 23, 9], "900 K": [23, 23, 22, 9]}}, "conductivity_over_relaxation_time_1e18_per_ohm_m_s": {"300 K": [170, 170, 170, 130], "600 K": [170, 170, 170, 140], "900 K": [180, 180, 170, 160]}, "conductivity_over_relaxation_time_by_axis_1e18_per_ohm_m_s": {"a": {"300 K": [190, 190, 180, 140], "600 K": [190, 190, 190, 160], "900 K": [200, 200, 200, 180]}, "c": {"300 K": [130, 130, 130, 110], "600 K": [130, 130, 130, 120], "900 K": [130, 130, 130, 120]}}, "undoped_seebeck_coefficient_microvolt_per_K": {"300 K": 23, "600 K": 32, "900 K": 31}, "undoped_seebeck_coefficient_with_scattering_by_density_of_states_microvolt_per_K": {"300 K": 4, "600 K": -3, "900 K": -7}, "undoped_seebeck_coefficient_by_axis_microvolt_per_K": {"a": {"300 K": 25, "600 K": 36, "900 K": 33}, "c": {"300 K": 15, "600 K": 23, "900 K": 23}}, "undoped_conductivity_over_relaxation_time_1e18_per_ohm_m_s": {"300 K": 170, "600 K": 170, "900 K": 180}, "undoped_conductivity_over_relaxation_time_by_axis_1e18_per_ohm_m_s": {"a": {"300 K": 190, "600 K": 190, "900 K": 200}, "c": {"300 K": 130, "600 K": 130, "900 K": 130}}, "undoped_carriers_of_each_sign_per_cm3": {"300 K": 9.7e+20, "600 K": 1e+21, "900 K": 1.2e+21}, "fermi_level_above_the_conduction_band_bottom_eV": {"300 K": [0.53, 0.53, 0.54, 0.63], "600 K": [0.54, 0.54, 0.55, 0.63], "900 K": [0.55, 0.55, 0.56, 0.64]}, "conductivity_mass_in_electron_masses": {"300 K": [0.46, 0.46, 0.46, 0.42], "600 K": [0.45, 0.45, 0.44, 0.42], "900 K": [0.44, 0.44, 0.44, 0.43]}, "seebeck_mass_in_electron_masses": {"300 K": [1.0, 1.0, 1.1, 1.2], "600 K": [1.1, 1.1, 1.1, 1.3], "900 K": [1.1, 1.1, 1.1, 1.2]}, "overlap_of_these_bands_eV": 0.76}, "ground_state": {"method": "r²SCAN", "program": "dft", "energy_above_hull_meV_per_atom": 21, "magnetic_order": "none"}, "notes_on_the_results": {"notes": ["The undoped crystal's own electrons and holes change the coefficient by 10 μV/K or more up to 10²¹ per cm³ at 300 K, up to 10²¹ at 600 K and up to 10²¹ at 900 K, and the second set's often at heavier doping and lower temperature too. Those values, of which some even have their sign reversed, hang on the overlap, and on giving electrons and holes the same relaxation time. r²SCAN can close a real gap. HSE06 gives these bands no gap.", "The bands have an overlap of 0.76 eV, against an overlap of 0.72 eV without spin–orbit coupling. A narrow gap or an overlap can change much with the method, and these results with it.", "Within 0.3 eV of their bottom, the conduction bands have minima at Γ (one valley).", "BoltzTraP2 interpolated the bands from 713 k-points that symmetry leaves distinct, and misses further points in and around the overlap by about 2 meV.", "If the real crystal has a gap, even HSE06 may leave it too narrow or closed, since the structure was relaxed without one, which can move the bonds that set it.", "The undoped values hang on the overlap, and the coefficient above all on the assumption that electrons and holes have the same relaxation time. At 600 and 900 K the two sets disagree even in its sign, so the bands alone don't settle it.", "No doping that was calculated gives the coefficient the carriers' own sign, so they have no power factor."]}, "run_times": {"this_property": ["r²SCAN+SOC single point with band energies, 4 runs (7 atoms, 360 k-points): from 9 s (bands at 36 k-points) to 36 s (bands at 253 k-points) on 16 vCPUs (AMD EPYC), summing to 89 s.", "BoltzTraP2, band interpolation and Boltzmann transport (7 atoms, 7 bands, 713 irreducible k-points): 19 s on 4 vCPUs (Intel Xeon).", "BoltzTraP2, band interpolation and search for valleys (7 atoms, 7 bands, 713 irreducible k-points): 16 s on 4 vCPUs (Intel Xeon).", "Together these used 26 vCPU-minutes."]}}